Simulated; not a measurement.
{"material": "amorphous Si₀.₆Hf₀.₄O₂ on Ge", "family": "amorphous insulators on silicon, germanium and other cubic channels", "design": {"channel": "Ge", "host": "Si", "guest": "Hf", "share": 0.4, "nitrogen": 0}, "what": "one cell of amorphous Si₀.₆Hf₀.₄O₂", "formula": "Hf14O70Si21", "method": "Quenched from the melt with the learned potential PET-MAD, which also gave the vibrations, and relaxed with its cell in r²SCAN (our DFT code). The gap with vibrations is from one snapshot, so its difference from the gap at rest is noisy. A gap is at Γ. It passes over one filled level for every 20 anions, and up to as many empty ones that are spread over fewer than ten atoms. The optical permittivity is from r²SCAN in VASP.", "check_against_measurements": {"summary": "This method failed its check, against internal photoemission from one group on 12 channels and photoemission from seven groups on silicon. Between channels, a change in the insulator's conduction edge over the channel's valence edge was 0.68 eV off (root mean square), where 0.5 was allowed and predicting no change gives 0.70. A change of insulator was 0.69 eV off for electrons, against 0.64, and 0.87 for holes, against 0.92. Without silica, both were about twice as far off as predicting no change. Against internal photoemission, the conduction edges of insulators other than silica lay 0.5 eV too low on silicon, on average, and 0.5 eV too high on germanium. Barriers for holes were 0.7 eV too high on average, and Al₂O₃'s and HfO₂'s on silicon 0.9 to 2.3 eV too high. Nine of the alloy channels weren't compared, SiGe among them. The channel's gap, which the barrier for electrons subtracts, is unchecked, as are the density, the permittivity and the bonds.", "properties": {}}, "caveats": ["By our own rule, a cell is partly crystallised if its cations' strongest Bragg peak is over half a perfect crystal's. Glassy ones have 0.15 to 0.4 of it, and some lie between.", "The hybrid's gaps of these glasses can miss those of real films by about 2 eV either way. Silica's is 9.9 eV against a measured 8.9 (Afanas'ev and Stesmans, 2000)."], "quench_ps": 13.8, "partly_crystallised": false, "density_g_cm3": 4.577, "optical_permittivity_zz": 2.657, "gap_ev": {"r2scan": 5.285, "hse06": 6.443, "dielectric_dependent_pbe0": 8.482, "dielectric_dependent_pbe0_with_vibrations": 8.286}, "cations": {"Hf": {"anions_around": 6.143, "median_bond_angstrom": 2.108}, "Si": {"anions_around": 4.0, "median_bond_angstrom": 1.621}}, "largest_force_left_ev_angstrom": 0.045, "structure_from_learned_potential": {"lattice_angstrom": [[11.727, 0.0, 0.0], [0.0, 11.727, 0.0], [0.0, 0.0, 11.727]], "sites_fractional": [["Hf", 0.4361, 0.7466, 0.7805], ["O", 0.1493, 0.8103, 0.8807], ["O", 0.5558, 0.3013, 0.6547], ["Hf", 0.9918, 0.1782, 0.3974], ["O", 0.5598, 0.6737, 0.8649], ["O", 0.365, 0.3172, 0.9357], ["O", 0.9251, 0.6559, 0.2734], ["O", 0.8966, 0.2461, 0.2775], ["O", 0.4816, 0.9663, 0.1311], ["O", 0.9411, 0.5299, 0.9082], ["O", 0.2174, 0.1637, 0.0411], ["O", 0.4217, 0.7501, 0.2159], ["O", 0.3193, 0.3198, 0.258], ["O", 0.9495, 0.1082, 0.7961], ["Si", 0.4598, 0.2245, 0.9653], ["Hf", 0.6037, 0.697, 0.5067], ["Si", 0.4708, 0.6388, 0.2766], ["O", 0.9641, 0.5085, 0.4496], ["Hf", 0.7738, 0.6022, 0.2274], ["Si", 0.781, 0.3144, 0.247], ["O", 0.1009, 0.0024, 0.6818], ["Hf", 0.8236, 0.9358, 0.472], ["Si", 0.4344, 0.0351, 0.7781], ["O", 0.3402, 0.392, 0.678], ["O", 0.9084, 0.3156, 0.7562], ["O", 0.773, 0.0806, 0.4044], ["O", 0.9446, 0.2072, 0.5573], ["Si", 0.7013, 0.2186, 0.0126], ["O", 0.4276, 0.113, 0.8897], ["O", 0.1045, 0.1025, 0.2732], ["O", 0.3241, 0.0422, 0.6946], ["O", 0.8635, 0.8566, 0.328], ["Si", 0.61, 0.1714, 0.6342], ["Hf", 0.1555, 0.9612, 0.3769], ["O", 0.8782, 0.9639, 0.6287], ["Si", 0.8484, 0.2586, 0.6373], ["O", 0.1938, 0.5018, 0.2996], ["O", 0.7861, 0.6847, 0.8579], ["O", 0.794, 0.6085, 0.065], ["Si", 0.2893, 0.449, 0.2169], ["Hf", 0.0077, 0.4932, 0.7598], ["O", 0.2552, 0.7803, 0.6747], ["Hf", 0.2002, 0.3213, 0.9793], ["Si", 0.8727, 0.6399, 0.9565], ["Si", 0.5483, 0.0845, 0.1454], ["Si", 0.6737, 0.6266, 0.8066], ["O", 0.0844, 0.8055, 0.3625], ["Si", 0.4455, 0.3681, 0.5908], ["O", 0.9962, 0.0086, 0.4338], ["O", 0.3909, 0.2926, 0.4905], ["Si", 0.2037, 0.0859, 0.6443], ["Si", 0.0246, 0.8486, 0.9275], ["Hf", 0.1344, 0.0462, 0.1142], ["Si", 0.2095, 0.3526, 0.7003], ["O", 0.737, 0.3011, 0.1168], ["O", 0.451, 0.6638, 0.4148], ["O", 0.9595, 0.7427, 0.9874], ["O", 0.9175, 0.7217, 0.4908], ["O", 0.8824, 0.5501, 0.6526], ["O", 0.4484, 0.9056, 0.8184], ["O", 0.7967, 0.4478, 0.266], ["O", 0.7417, 0.578, 0.4835], ["O", 0.0373, 0.9538, 0.0158], ["O", 0.0298, 0.265, 0.9482], ["O", 0.7827, 0.357, 0.5692], ["O", 0.4661, 0.1871, 0.1004], ["O", 0.3, 0.8591, 0.4118], ["O", 0.3285, 0.0612, 0.3221], ["Si", 0.8792, 0.5903, 0.5196], ["O", 0.5451, 0.0757, 0.7054], ["O", 0.6815, 0.2737, 0.3352], ["O", 0.1146, 0.4156, 0.6207], ["O", 0.5757, 0.0877, 0.2826], ["O", 0.1926, 0.2161, 0.6919], ["O", 0.4656, 0.738, 0.6113], ["O", 0.2305, 0.4386, 0.0922], ["O", 0.1301, 0.2909, 0.4123], ["O", 0.5921, 0.2637, 0.9392], ["O", 0.6813, 0.4879, 0.7971], ["O", 0.8091, 0.2069, 0.9304], ["O", 0.6114, 0.6372, 0.2793], ["O", 0.6622, 0.6523, 0.6672], ["O", 0.307, 0.6612, 0.8428], ["Hf", 0.314, 0.7275, 0.5187], ["Si", 0.6544, 0.1467, 0.3796], ["O", 0.216, 0.9198, 0.1928], ["O", 0.6767, 0.8402, 0.4853], ["O", 0.5184, 0.4836, 0.5628], ["O", 0.9545, 0.8879, 0.8164], ["Hf", 0.2879, 0.2139, 0.3808], ["O", 0.6656, 0.0962, 0.0711], ["Si", 0.1946, 0.7193, 0.7865], ["Hf", 0.1246, 0.4692, 0.4477], ["Si", 0.9297, 0.2232, 0.8677], ["Hf", 0.3755, 0.9084, 0.2463], ["O", 0.2052, 0.0863, 0.5044], ["O", 0.7431, 0.1728, 0.6716], ["O", 0.4077, 0.5255, 0.2287], ["O", 0.1618, 0.3999, 0.8225], ["Hf", 0.678, 0.4693, 0.6306], ["O", 0.2207, 0.5943, 0.5091], ["O", 0.0951, 0.6331, 0.7495], ["Si", 0.9561, 0.7596, 0.3565], ["Si", 0.9688, 0.991, 0.7266], ["O", 0.5878, 0.1459, 0.5003]]}, "structure_after_r2scan": {"lattice_angstrom": [[11.566, -0.511, -0.223], [-0.511, 11.696, -0.19], [-0.223, -0.19, 11.317]], "sites_fractional": [["Hf", 0.4311, 0.7497, 0.7956], ["O", 0.154, 0.8165, 0.8853], ["O", 0.5667, 0.2945, 0.6357], ["Hf", 0.9795, 0.1664, 0.3518], ["O", 0.5521, 0.6775, 0.8807], ["O", 0.37, 0.3428, 0.9172], ["O", 0.9783, 0.598, 0.3619], ["O", 0.8724, 0.2316, 0.2433], ["O", 0.3926, 0.9996, 0.0933], ["O", 0.9405, 0.5389, 0.9485], ["O", 0.2042, 0.1971, 0.0305], ["O", 0.4698, 0.785, 0.226], ["O", 0.3147, 0.3493, 0.2483], ["O", 0.9605, 0.1125, 0.7978], ["Si", 0.4517, 0.2446, 0.943], ["Hf", 0.5949, 0.6779, 0.5218], ["Si", 0.4837, 0.6605, 0.2804], ["O", 0.9879, 0.4805, 0.5573], ["Hf", 0.7947, 0.6017, 0.2969], ["Si", 0.7631, 0.3071, 0.2341], ["O", 0.0974, 0.003, 0.674], ["Hf", 0.8224, 0.9205, 0.4606], ["Si", 0.4252, 0.0351, 0.7713], ["O", 0.3728, 0.3915, 0.6788], ["O", 0.8975, 0.3086, 0.7329], ["O", 0.7491, 0.0442, 0.3726], ["O", 0.9338, 0.205, 0.5173], ["Si", 0.6863, 0.2159, 0.9896], ["O", 0.3986, 0.1262, 0.8741], ["O", 0.1089, 0.0971, 0.2526], ["O", 0.3211, 0.0294, 0.671], ["O", 0.8761, 0.7757, 0.3691], ["Si", 0.6032, 0.1607, 0.6135], ["Hf", 0.1568, 0.965, 0.3693], ["O", 0.8742, 0.9586, 0.6237], ["Si", 0.8424, 0.2564, 0.6001], ["O", 0.1965, 0.5268, 0.2883], ["O", 0.7741, 0.6742, 0.9102], ["O", 0.828, 0.6287, 0.1328], ["Si", 0.2876, 0.4753, 0.2036], ["Hf", 0.9965, 0.4786, 0.8002], ["O", 0.2542, 0.7764, 0.6858], ["Hf", 0.2032, 0.3414, 0.9531], ["Si", 0.8786, 0.6481, 0.0021], ["Si", 0.5073, 0.0908, 0.1123], ["Si", 0.6627, 0.6208, 0.8323], ["O", 0.1149, 0.8018, 0.4253], ["Si", 0.4602, 0.3663, 0.5755], ["O", 0.9821, 0.9915, 0.3968], ["O", 0.4016, 0.2878, 0.4702], ["Si", 0.2047, 0.0893, 0.637], ["Si", 0.0383, 0.8607, 0.9392], ["Hf", 0.2089, 0.0553, 0.1145], ["Si", 0.2339, 0.3515, 0.672], ["O", 0.7186, 0.3072, 0.0973], ["O", 0.4371, 0.6731, 0.4155], ["O", 0.9689, 0.7625, 0.012], ["O", 0.9634, 0.7063, 0.5662], ["O", 0.8571, 0.5407, 0.708], ["O", 0.4439, 0.9148, 0.8279], ["O", 0.7864, 0.4364, 0.2836], ["O", 0.7713, 0.5787, 0.5018], ["O", 0.082, 0.9715, 0.0214], ["O", 0.0158, 0.3193, 0.9174], ["O", 0.7741, 0.3568, 0.5492], ["O", 0.4611, 0.2146, 0.0856], ["O", 0.3241, 0.8926, 0.4245], ["O", 0.3166, 0.0912, 0.2944], ["Si", 0.8992, 0.5779, 0.5766], ["O", 0.5418, 0.0782, 0.7053], ["O", 0.662, 0.2414, 0.3105], ["O", 0.1939, 0.3682, 0.5378], ["O", 0.5431, 0.0514, 0.2514], ["O", 0.2108, 0.2149, 0.7023], ["O", 0.4601, 0.73, 0.623], ["O", 0.2281, 0.4621, 0.071], ["O", 0.0977, 0.3007, 0.3518], ["O", 0.5867, 0.264, 0.9055], ["O", 0.6557, 0.4812, 0.8176], ["O", 0.8012, 0.199, 0.9177], ["O", 0.6203, 0.6366, 0.3181], ["O", 0.6648, 0.6472, 0.6878], ["O", 0.2991, 0.6617, 0.8618], ["Hf", 0.3043, 0.7421, 0.5199], ["Si", 0.6361, 0.1141, 0.3561], ["O", 0.2189, 0.8998, 0.2146], ["O", 0.6765, 0.8234, 0.4915], ["O", 0.5396, 0.4846, 0.5479], ["O", 0.957, 0.8939, 0.8273], ["Hf", 0.2646, 0.2393, 0.3648], ["O", 0.6287, 0.093, 0.0422], ["Si", 0.1893, 0.7153, 0.7979], ["Hf", 0.1102, 0.4754, 0.4292], ["Si", 0.9197, 0.2285, 0.8511], ["Hf", 0.3877, 0.9223, 0.2646], ["O", 0.1951, 0.1029, 0.4932], ["O", 0.7413, 0.1586, 0.6367], ["O", 0.4111, 0.5574, 0.2056], ["O", 0.1663, 0.4116, 0.7781], ["Hf", 0.6893, 0.4632, 0.6482], ["O", 0.2088, 0.6017, 0.5118], ["O", 0.0825, 0.6228, 0.7669], ["Si", 0.9937, 0.7252, 0.4275], ["Si", 0.9693, 0.9899, 0.729], ["O", 0.5681, 0.1157, 0.4784]]}, "run_times": ["r²SCAN and HSE06 on the channel's crystal in our DFT code (8 atoms): 44 s on 16 vCPUs (Intel Xeon).", "melt, quench and vibrations of the glass with PET-MAD, 6 runs (105 atoms): 2,410 to 2,754 s each on 4 vCPUs (AMD EPYC).", "r²SCAN relaxation of the glass in our DFT code, 6 runs (105 atoms): 123 to 707 s each on 16 vCPUs (AMD EPYC, Intel Xeon).", "levels of the glass in our DFT code, once with HSE06 and twice with dielectric-dependent PBE0, 6 runs (105 atoms): 325 to 522 s each on 16 vCPUs (AMD EPYC).", "melt and quench of the insulator on the channel with PET-MAD, 10 runs (239 atoms): 685 to 4,599 s each on 16 vCPUs (AMD EPYC, Intel Xeon).", "r²SCAN relaxation of the stack in our DFT code, 10 runs (239 atoms): 248 to 460 s each on 16 vCPUs (AMD EPYC, Intel Xeon)."]}